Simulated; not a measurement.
{"formula": "Mo2C", "space_group": "Pbcn", "property": "relaxed structure and ground state", "method": {"name": "r²SCAN", "program": "dft", "in_general": "The crystal is relaxed with density functional theory in a plane-wave PAW code, using r²SCAN, a meta-GGA functional, with spin. DFT starts from a learned potential's guess (PET-MAD or PET-OMat) where that lies near the starting structure, and from the starting structure too where the guess goes far. A few collinear magnetic orders are tried wherever a moment survives, and the relaxation keeps the starting symmetry unless such an order lowers it. All this is at 0 K, for perfectly ordered crystals, without zero-point energy, spin–orbit coupling, a Hubbard U or long-range dispersion forces."}, "structure": {"cell": {"a": 4.721, "b": 6.053, "c": 5.211}, "sites": [["Mo", "8d", 0.2456, 0.1223, 0.0797], ["C", "4c", 0, 0.3778, 0.25]], "relaxed_in": "r²SCAN", "starting_structure": "a calculated one from the Materials Project", "before_relaxation": {"space_group": "Pbcn", "cell": {"a": 4.729, "b": 6.053, "c": 5.21}, "sites": [["Mo", "8d", 0.2455, 0.122, 0.0795], ["C", "4c", 0, 0.3775, 0.25]]}}, "values": {"volume_Å3_per_atom": 12.41, "density_g_per_cm3": 9.09, "formation_energy_eV_per_atom": -0.133, "cohesive_energy_eV_per_atom": 6.42, "band_gap_eV": 0.0, "magnetic_order": "none"}, "notes_on_the_results": {"notes": ["Relaxed Mo₂C: space group Pbcn, 12 atoms in the primitive cell, 12.41 Å³ per atom, 9.09 g/cm³", "Neighbours: Mo has 3 C (2 at 2.10 and 1 at 2.13 Å) and 12 Mo at 2.87 to 3.03 Å. C has 6 Mo (4 at 2.10 and 2 at 2.13 Å) [CMo₆ octahedron].", "Formation energy: −0.133 eV per atom, from bcc Mo (space group Im-3m) and graphite (space group P6_3/mmc).", "Magnetism: no moments. No lower state came from starting with parallel spins.", "Band gap (r²SCAN): none, so it is a metal. The density of states at the Fermi level, averaged over about 0.1 eV, is 0.52 per eV per atom."]}, "run_times": {"this_calculation": ["r²SCAN single point, 5 runs (12 atoms): from 10 s (240 k-points, light settings) to 19 s (588 k-points) on 4 vCPUs, summing to 64 s.", "r²SCAN relaxation (12 atoms, 252 k-points, 6 steps): 16 s on 4 vCPUs (AMD EPYC).", "r²SCAN relaxation (12 atoms, 588 k-points, 4 steps): 8 s on 16 vCPUs (AMD EPYC).", "r²SCAN single point with band energies (12 atoms, 300 k-points, bands at 270 k-points): 22 s on 4 vCPUs (Intel Xeon 6975P-C).", "Together these used 8.9 vCPU-minutes."]}}